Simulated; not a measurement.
{"material": "amorphous ZnSnO₃", "defect": "Zr in place of Sn", "method": "These results are calculated by density functional theory, in the hybrid HSE06 unless a key names another functional. The film is modelled by 6 periodic cells, with no surface, which were chosen from 8 for a low energy and a wide gap. First the learned potential PET-MAD-S 1.6 quenched them from the melt at about 60 K/ps, with springs to keep hot anions from pairing. r²SCAN then aged each by keeping whichever of over 100 local disturbances lowered it, and r²SCAN+rVV10 relaxed it to zero stress. Plain r²SCAN then relaxed its atoms once more. Each site is a random Sn atom of a cell. The film only relaxes about the defect, and isn't melted or annealed with it, so an impurity that was there during growth may be bonded otherwise. Our plane-wave PAW DFT code relaxed each charge at fixed volume and spin, first in r²SCAN (500 eV) from distorted starts and from the neighbouring charges' structures, and then in HSE06 (450 eV) from the best of those, at the k-point (¼, ¼, ¼), with Γ too for the band edges. Spin–orbit coupling and zero-point motion are left out. Charged cells have Kumagai and Oba's correction, and vertical levels that of Gake et al., both in our own code, with the film's dielectric constants from perturbation theory in r²SCAN, at Γ in one to three of its cells.", "known_error": "In our tests, mostly on vacancies, H and main-group guests in oxides and nitrides, a site's thermodynamic level in HSE06 moved by 0.05 eV in VASP at the same structures (root mean square), by 0.2 in a cell four times as large, and by 0.2 with 60% more starts, which moved a mean of six sites by 0.1. Most hardly moved, and a few by 1 eV or more. Those starts moved HSE06's vertical levels by 0.4 eV, and formation energies in both HSE06 and r²SCAN by 0.2, apart from two sites in Si₃N₄. Where we compared them, HSE06's gaps of such cells lay from about 1.5 eV under measured ones (SiO₂ and AlN) to about 1 over (Nb₂O₅), so whether a level near an edge is in a real film's gap isn't settled.", "check_against_measurements": "In HSE06, eleven vertical levels in amorphous oxides were 0.9 eV from measured absorption, photoemission and detrapping energies (root mean square), which misses our bar of 0.6, though an absorption also has the attraction that these leave out. The error in a change was 1.2 eV, against 2.1 for predicting none. HSE06's thermodynamic levels in two silicate glasses failed against redox potentials in melts: under 80% of pairs were in order, and changes were worse than predicting none. A melt compensates each charge and these cells don't, and the errors follow the defect's charge, by about 1 eV for each unit.", "definitions": "A level is the Fermi level at which two relaxed charges are equal in energy, whatever barrier lies between them. A vertical level keeps the atoms of its first charge, and has no attraction between electron and hole. Each method's edges are its own highest filled and lowest empty levels of the same cell with nothing added. They can be tail states, and they and the film's own traps can lie on the miscoordinated atoms that a fast quench leaves. U is the level at which a charge gains an electron less that at which it loses one. It is given only at sites where every carrier is on or beside the defect, and the spin on the Zr changes in both steps with no bond between anions made or broken, so its mean needn't be the difference of the mean levels. A carrier counts as spread if under about half of it lies in a sphere of 15 atoms' volume. So small a cell can't hold a shallow, hydrogen-like state. A state with no unpaired electron is spin-restricted. Each method has its own state of each charge, which is the lowest that it found, except that one with a spread carrier has to be 0.7 eV lower to count, and one with a carrier trapped elsewhere 0.5 eV. Charges that weren't tried can be lower, as the film itself can trap further carriers. A bond is any contact within 0.45 Å of the covalent radii's sum that no third atom bridges at over 80°. Formation energies have the Fermi level at the method's own valence edge, and exchange atoms with ω-Zr and grey Sn. They leave out what the glass itself gained, where undoing the defect shows a gain. If the Zr held all the change, its formal valence would be the charge plus 4.", "charges_tried": ["+1", "0", "−1"], "sites": 6, "levels": [{"charges": "+1/0", "above_valence_edge_in_hse06_ev": {"mean": 0.51, "standard_deviation": 0.12, "sites": 6}, "below_conduction_edge_in_hse06_ev": {"mean": 2.0, "standard_deviation": 0.13, "sites": 6}, "above_valence_edge_by_site_in_hse06_ev": [0.49, 0.57, 0.56, 0.64, 0.3, 0.47], "above_valence_edge_where_all_carriers_are_on_or_beside_the_defect_in_hse06_ev": {"mean": 0.48, "standard_deviation": 0.11, "sites": 5}, "above_valence_edge_in_r2scan_ev": {"mean": -0.16, "standard_deviation": 0.08, "sites": 6}, "notes_on_hse06": ["At 5 of the 6 sites the spin changes on the atoms beside the Zr, and hardly on the Zr itself.", "At 1 of the 6 sites a carrier lies mainly on the film's atoms beyond the defect's first neighbours at charge +1, in a trap that the film has anyway or that the defect made."]}, {"charges": "0/−1", "above_valence_edge_in_hse06_ev": null, "below_conduction_edge_in_hse06_ev": null, "above_valence_edge_by_site_in_hse06_ev": [null, null, null, null, null, null], "notes_on_hse06": ["At all 6 sites there is no value, as a carrier is spread over the cell at charge −1."]}], "vertical_levels": [{"from_charge": "+1", "to_charge": "0", "above_valence_edge_in_hse06_ev": {"mean": 2.04, "standard_deviation": 0.21, "sites": 5}, "below_conduction_edge_in_hse06_ev": {"mean": 0.46, "standard_deviation": 0.23, "sites": 5}, "above_valence_edge_by_site_in_hse06_ev": [1.91, 2.26, 2.27, null, 1.88, 1.88], "notes_on_hse06": ["At 1 of the 6 sites there is no value, as a carrier lay away from the defect, the orbital nearest the gap wasn't the defect's, the changed state wasn't found on it, or a calculation failed. The mean leaves such sites out."]}], "states_in_hse06": [{"charge": "+1", "sites_by_where_its_carriers_lie": {"on or beside the defect": 5, "some trapped elsewhere in the film": 1}, "sites_where_it_is_the_lowest_of_the_charges_tried_somewhere_in_the_gap": 6, "sites_by_unpaired_electrons": {"1": 6}, "sites_by_element_with_most_spin": {"O": 6}, "the_guests_spin_and_bonds_are_of": "the 5 of these sites with no carrier elsewhere", "spin_on_the_added_Zr_where_the_state_has_unpaired_electrons": {"mean": -0.01, "standard_deviation": 0.01, "sites": 5}, "bonds_of_the_added_Zr": {"O": {"mean_number": 6.0, "mean_length_angstrom": 2.11}}, "formation_energy_in_r2scan_ev": {"mean": -5.21, "standard_deviation": 0.18, "sites": 6}}, {"charge": "0", "sites_where_it_is_the_lowest_of_the_charges_tried_somewhere_in_the_gap": 6, "sites_by_unpaired_electrons": {"0": 6}, "bonds_of_the_added_Zr": {"O": {"mean_number": 6.2, "mean_length_angstrom": 2.14}}, "formation_energy_in_r2scan_ev": {"mean": -5.37, "standard_deviation": 0.11, "sites": 6}}, {"charge": "−1", "sites_by_where_its_carriers_lie": {"some spread over the cell": 6}, "sites_where_it_is_the_lowest_of_the_charges_tried_somewhere_in_the_gap": 0}], "film": {"cells": 6, "atoms_in_a_cell": {"O": 63, "Sn": 21, "Zn": 21}, "atoms_of_all_its_cells_by_number_of_bonds_in_r2scan": {"O": {"2": 3, "3": 251, "4": 124}, "Sn": {"4": 1, "5": 35, "6": 90}, "Zn": {"3": 5, "4": 87, "5": 31, "6": 3}}, "density_in_r2scan_rvv10_g_per_cm3": 6.31, "static_dielectric_constant_in_r2scan": 15.21, "electronic_dielectric_constant_in_r2scan": 4.31, "gap_in_hse06_ev": 2.5, "gap_in_r2scan_ev": 1.29, "cells_found_to_trap_one_hole_stably_with_nothing_added_in_hse06": "6 of 6", "level_of_that_hole_above_valence_edge_in_hse06_ev": {"mean": 0.72, "standard_deviation": 0.16, "sites": 6}, "cells_found_to_trap_one_electron_stably_with_nothing_added_in_hse06": "0 of 6"}, "run_times": ["a batch of r²SCAN relaxations in our DFT code, 75 runs (105 atoms): 14 to 716 s each on 16 vCPUs (AMD EPYC).", "a batch of r²SCAN single points in our DFT code, 6 runs (105 atoms): 11 to 14 s each on 16 vCPUs (AMD EPYC).", "a batch of HSE06 relaxations in our DFT code, 38 runs (105 atoms): 63 to 2,502 s each on 16 vCPUs (AMD EPYC).", "a batch of HSE06 single points in our DFT code, 11 runs (105 atoms): 33 to 123 s each on 16 vCPUs (AMD EPYC)."]}